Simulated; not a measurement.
{"formula": "CoNi3", "space_group": "P6_3/mmc", "property": "relaxed structure and formation energy", "method": {"name": "r²SCAN", "program": "dft", "known_error": "On magnetic metals in our tests, it missed measured formation enthalpies by 0.08 eV per atom and volumes by 2% on average. Its competing phases and elements may have used any of our builds. Put on one zero, their energies agreed within 0.13 meV per atom in nine of ten, but about one magnetic run in fifty ended in another state."}, "notes": ["A learned potential took the relaxation's first steps, and DFT finished it. No distortion of lower symmetry was looked for, except any that an order of spins or orbitals brings, so the crystal may be unstable against one.", "The hull is built from a list of measured and predicted phases of these elements, in the same method. Most of those were relaxed by a learned potential and then loosely by DFT, which in a few left the potential's cell as it was.", "In our tests the cohesive energies of 22 transition metals missed by 0.4 eV per atom on average, and a compound carries its elements' errors in proportion.", "The states at the Fermi level are averaged over about 0.1 eV.", "The formation energy is relative to ferromagnetic fcc Co (lower in r²SCAN than its usual form) and ferromagnetic fcc Ni.", "r²SCAN puts the magnetic metals Cr, Fe and Co too low in energy beside many of their compounds, so one that has been made can seem unstable, most of all where that element is among its competing phases. In our tests, the formation energies of CoSb, Co₂P, Zr₂Co, HfCo₂, FeGe, FeSi and Cr₃Si lay about 0.1 to 0.2 eV per atom above measured ones, but those of Pt's alloys with Cr or Fe (CrPt₃, FePt, FePt₃ and Fe₃Pt) lay about as far below.", "r²SCAN can give a metal moments that are too large, or that the real one lacks, and can choose the wrong order."], "values": {"formation_energy_eV_per_atom": 0.024, "energy_above_hull_meV_per_atom": 37, "cohesive_energy_eV_per_atom": 4.65, "band_gap_eV": 0.0, "states_at_fermi_level_per_eV_per_atom": 1.29, "unenhanced_sommerfeld_coefficient_mJ_per_K2_per_mol_of_atoms": 3.03, "density_g_per_cm3": 9.21, "volume_Å3_per_atom": 10.59, "magnetic_order": "ferromagnetic", "kind_of_order_is_decided_in_this_method": true, "net_moment_μB_per_formula_unit": 4.19, "dimensions_of_bonding": 3, "is_polar": false, "nearest_neighbours_Å": {"Co–Ni": 2.46, "Ni–Ni": 2.46}, "neighbours": {"Co": "12 Ni (6 at 2.46 and 6 at 2.47 Å) [anticuboctahedron]", "Ni": "8 Ni (4 at 2.46 and 4 at 2.47 Å) and 4 Co (2 at 2.46 and 2 at 2.47 Å) [anticuboctahedron]"}, "shortest_distances_of_other_pairs_Å": {"Co–Co": 3.49}, "lowest_mixture_of_other_formulas": [{"formula": "CoNi8", "space_group": "I4/mmm", "share_of_atoms": 0.643, "formation_energy_eV_per_atom": -0.007, "structure_is_from": "Alexandria"}, {"formula": "CoNi", "space_group": "Pmma", "share_of_atoms": 0.357, "formation_energy_eV_per_atom": -0.024, "structure_is_from": "our own calculations"}], "energy_above_that_mixture_meV_per_atom": 37}, "measured": ["Measured on CoNi3 (alloy, Fm-3m): saturation moment per atom 0.9625 μB (magnetic induction).", "Measured on Ni3Co (Fm-3m): saturation moment per atom 0.9 μB (extrapolated to 0 K and infinite field, magnetic induction)."], "structure": {"cell": {"a": 4.922, "c": 4.039}, "sites": [["Co", "2c", "1/3", "2/3", 0.25], ["Ni", "6h", 0.8331, 0.6662, 0.25]], "relaxed_in": "r²SCAN", "before_relaxation": {"source": "a calculated one from the Alexandria database", "space_group": "P6_3/mmc", "cell": {"a": 4.983, "c": 4.063}, "sites": [["Co", "2c", "1/3", "2/3", 0.25], ["Ni", "6h", 0.8327, 0.6654, 0.25]]}}, "notes_on_the_results": {"notes": ["Another structure of this formula, one built by analogy with a form of CoPt₃, in space group R-3m, lies 21 meV per atom below the crystal. That structure has a formation energy of 0.003 eV per atom and 10.5 Å³ per atom, and is listed with 4 atoms in its primitive cell. On its own mesh of k-points, that structure's gap is zero in r²SCAN."]}, "run_times": {"relaxation_and_ground_state": ["The learned potential PET-OMat, first guess at the structure, which DFT may not use (8 atoms): 11 s on 4 vCPUs (Intel Xeon).", "r²SCAN single point, 8 runs (8 atoms): from 7 s (640 k-points, light settings) to 34 s (640 k-points, spin-polarised, light settings) on 4 vCPUs (AMD EPYC), summing to 2.1 min.", "r²SCAN single point, 6 runs (16 atoms, spin-polarised): from 9 s (320 k-points, light settings) to 54 s (504 k-points) on 16 vCPUs, summing to 2.6 min.", "r²SCAN relaxation, 4 runs (spin-polarised): from 14 s (8 atoms, 576 k-points, 5 steps) to 26 s (16 atoms, 252 k-points, 6 steps) on 16 vCPUs, summing to 83 s.", "r²SCAN single point, 2 runs (8 atoms, 640 k-points, spin-polarised, light settings): 58 to 81 s each on 4 vCPUs (AMD EPYC).", "r²SCAN single point with band energies (8 atoms, 1,200 k-points, bands at 224 k-points, spin-polarised): 16 s on 16 vCPUs (AMD EPYC).", "Together these used 86 vCPU-minutes."]}}